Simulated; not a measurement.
{"material": "amorphous SiO₂/largely crystalline HfO₂ with an oxide layer of 75% Ga and 25% La", "family": "dipole layers between amorphous silica and largely crystalline hafnia", "design": {"dopant": "Ga", "codopant": "La", "share": 25}, "added_cations_1e14_per_cm2": {"Ga": 5.44, "La": 1.81}, "method": "Learned potentials made this structure. NEP89 quenched the two films, and PET-MAD relaxed them, and then, with every mass set to 25 u, melted the middle of the stack at 5000 K, held it at 3200 K for 4.5 ps, cooled it to 1400 K in 9 ps and then to 100 K, and relaxed it. r²SCAN at 500 eV (PAW, Γ point, dipole correction) then relaxed it for up to 12 steps, towards 0.12 eV/Å. Atoms tagged 0 stayed where the potentials put them, and those tagged 2 moved as one body. The undoped stacks' and crystalline oxides' values were calculated beforehand in the DFT code, with the same PAW files. A threshold shift is the vacuum step of a blank, which is the same stack with a layer of HfO₂, less this stack's.", "check_against_measurements": "This method missed its check: for six elements, differences between mean shifts were 0.32 V off, where 0.25 was allowed and predicting no change gives 0.44. That supports a large change's direction, and not its size. The other quantities are unchecked. No measured shift was compared for Ga.", "limits": "There is no silicon channel, gate metal or fixed charge, and the layer was put at the interface by hand. The potentials have no explicit long-range electrostatics. PET-MAD's energies favour large dipoles more than r²SCAN's do, so it probably exaggerates differences between layers. The slab's free faces can set its gap. The melt's height is fixed by an assumed volume for each oxide, which the added thickness mostly repeats.", "note": "This is one small glass. Its step scatters from glass to glass by 0.6 to 1.2 V, depending on the layer, so only the mean of many is a prediction. A state's shares are as the DFT code divides it among the atoms, and another division would give other shares.", "zero_of_the_shifts": "The blank only adds HfO₂ to HfO₂, which should shift nothing, yet its vacuum step lies 0.26 ± 0.05 V from that of the stack with no layer, for an unknown cause. So the zero of these shifts is unsure by about that much, and those from the blank were mostly more negative than the measured ones. This layer's mean shift is negative from the blank and positive from the stack with no layer, so the calculation doesn't show which way it moves a threshold.", "threshold_shift_of_all_cells_V": {"mean": -0.151, "standard_error": 0.07, "cells": 128, "mean_from_the_stack_with_no_layer": 0.114}, "r2SCAN": {"vacuum_step_hafnia_less_silica_eV": -0.068, "slab_gap_eV": 3.389, "highest_filled_state_shares": {"O": 0.95, "Si": 0.0, "Hf": 0.05, "Ga": 0.0, "La": 0.0}, "lowest_empty_state_shares": {"O": 0.61, "Si": 0.08, "Hf": 0.06, "Ga": 0.21, "La": 0.03}, "threshold_shift_V": -1.576, "largest_force_left_eV_per_angstrom": 0.175, "dopants": {"Ga": {"effective_coordination_number": 4.18, "oxygen_bond_angstrom": 1.877, "share_of_its_oxygens_on_Si": 0.42, "share_of_its_oxygens_on_Hf": 0.53}, "La": {"effective_coordination_number": 5.27, "oxygen_bond_angstrom": 2.459, "share_of_its_oxygens_on_Si": 0.27, "share_of_its_oxygens_on_Hf": 0.82}}, "Si_O_Si_bridges": 41, "oxygens_on_one_Si": 14, "O_O_bonds": 0}, "structure_from_the_learned_potentials": {"cell_angstrom": [10.5, 10.5, 29.0], "elements": "O O O O O O Si Si Si O O O Si O Si Si Si Si O O O O O Si O O O Si O O Si O O O Si O O O Si O O Si O O O O O Si Si O Si O O O O O Si O O Si O Si O Si Si Si O O Si O O O O Hf Hf O Hf Hf O O Hf O O O Hf O O O O O O O Hf O Hf O O O O O Hf Hf O O O Hf Hf Hf O Hf O Hf O O O Hf O Hf O O O O O Hf O O O O O Hf O O Hf O Hf O O O Hf O O Hf Hf O O O O Ga O O Ga O Ga O Ga O O O La Ga La Ga O O", "tags": "11001100000011010001100001110101101101101100000100001011100001010101011112222112122221212122212121222122211211112112121221211112221211111111221211111111111111111111", "positions_angstrom": [[9.166, 7.165, 12.638], [1.623, 6.498, 16.823], [2.245, 6.961, 6.075], [9.739, 0.756, 5.288], [2.695, 4.054, 12.862], [7.562, 10.486, 9.878], [4.377, 3.445, 6.856], [8.325, 4.834, 6.636], [2.793, 5.748, 7.003], [3.972, 4.904, 6.224], [1.731, 2.239, 8.926], [9.006, 8.667, 5.616], [5.285, 8.498, 11.31], [0.545, 9.017, 17.4], [6.05, 4.673, 8.864], [8.531, 0.888, 10.868], [5.438, 9.182, 6.692], [8.047, 7.608, 6.413], [8.058, 1.578, 7.059], [2.947, 5.5, 10.717], [4.085, 7.806, 10.516], [2.16, 9.079, 7.825], [0.265, 2.458, 6.865], [9.608, 6.411, 8.647], [4.755, 3.789, 8.416], [7.041, 3.989, 9.946], [2.791, 6.704, 13.07], [0.909, 1.182, 9.991], [3.973, 8.956, 6.017], [8.669, 4.532, 12.03], [6.451, 1.424, 6.937], [7.706, 2.107, 11.57], [0.427, 3.774, 17.776], [10.213, 9.863, 7.495], [9.578, 5.825, 11.764], [0.631, 5.471, 12.11], [1.187, 9.284, 5.418], [5.474, 5.957, 9.628], [4.639, 8.181, 16.477], [9.506, 5.06, 7.749], [9.441, 6.208, 10.213], [0.347, 7.483, 16.716], [5.422, 9.258, 8.336], [1.712, 4.614, 7.475], [3.032, 2.526, 6.742], [6.487, 8.022, 6.286], [5.645, 2.652, 6.224], [3.929, 6.39, 9.78], [9.346, 2.083, 6.199], [3.34, 6.514, 8.316], [2.411, 8.58, 6.29], [6.914, 4.845, 7.483], [6.145, 4.229, 12.474], [8.411, 7.38, 8.022], [0.876, 10.022, 9.718], [9.802, 1.537, 10.072], [2.245, 5.478, 12.177], [0.404, 7.352, 8.419], [8.251, 6.157, 5.7], [1.647, 2.975, 7.497], [6.047, 0.08, 6.133], [3.336, 8.116, 13.627], [5.942, 1.275, 8.47], [7.335, 3.702, 11.524], [10.173, 9.781, 5.874], [6.028, 10.422, 9.349], [8.738, 3.546, 5.715], [5.166, 10.1, 10.78], [0.667, 8.96, 8.439], [4.45, 2.072, 11.907], [1.567, 1.44, 11.459], [3.618, 8.045, 15.201], [3.708, 8.714, 17.791], [2.074, 4.372, 22.18], [9.071, 4.366, 22.186], [0.322, 0.231, 21.888], [0.327, 6.956, 23.281], [9.126, 10.491, 18.235], [7.29, 0.355, 17.47], [7.325, 5.481, 21.901], [7.101, 0.098, 15.408], [7.325, 0.232, 21.895], [5.576, 5.812, 23.712], [0.306, 2.952, 21.697], [3.823, 1.703, 23.281], [5.108, 1.55, 16.577], [2.072, 0.563, 23.698], [7.588, 5.838, 19.009], [5.571, 3.0, 23.665], [2.429, 6.287, 19.473], [2.082, 8.256, 23.644], [3.841, 8.205, 21.692], [0.318, 1.704, 23.28], [8.832, 2.08, 18.571], [3.832, 6.958, 23.28], [2.03, 3.663, 19.896], [9.078, 8.253, 23.658], [4.558, 3.423, 14.924], [2.078, 5.816, 23.704], [2.065, 3.002, 23.647], [5.577, 9.617, 22.176], [7.179, 7.825, 19.657], [9.074, 0.558, 23.706], [3.826, 0.232, 21.886], [5.582, 8.254, 23.656], [7.3, 3.694, 19.293], [7.47, 6.33, 17.054], [5.577, 4.367, 22.188], [5.687, 0.366, 13.945], [5.467, 0.233, 18.313], [5.41, 6.987, 19.694], [4.057, 2.915, 19.518], [5.568, 0.557, 23.703], [8.753, 9.492, 19.89], [8.09, 5.861, 15.151], [7.321, 1.704, 23.288], [5.943, 2.011, 19.143], [9.073, 9.617, 22.178], [6.814, 8.081, 11.318], [9.08, 5.81, 23.71], [3.831, 2.953, 21.699], [7.566, 8.246, 17.769], [3.829, 5.48, 21.896], [4.184, 0.386, 12.773], [7.955, 8.935, 14.267], [5.507, 4.244, 20.081], [7.406, 2.131, 15.154], [9.064, 3.001, 23.663], [7.319, 2.95, 21.702], [2.075, 9.621, 22.172], [5.49, 6.843, 16.647], [0.323, 5.478, 21.895], [3.652, 7.748, 19.705], [2.291, 9.338, 20.019], [2.044, 10.257, 18.29], [0.489, 0.859, 18.884], [2.216, 0.788, 16.444], [0.095, 7.933, 15.109], [2.041, 4.977, 18.085], [5.699, 9.524, 19.907], [0.321, 8.203, 21.695], [7.329, 6.957, 23.287], [0.086, 2.809, 19.537], [7.331, 8.202, 21.697], [9.337, 0.447, 16.037], [3.609, 3.814, 17.756], [9.132, 4.075, 20.109], [6.05, 3.069, 16.019], [5.548, 9.516, 16.334], [3.574, 1.012, 18.852], [3.53, 1.888, 15.734], [4.756, 8.547, 12.854], [8.951, 7.297, 14.558], [9.004, 10.311, 12.002], [4.634, 3.442, 13.062], [2.499, 9.441, 13.263], [0.31, 2.302, 14.212], [9.55, 6.687, 17.172], [0.734, 10.389, 14.798], [8.109, 8.785, 12.389], [9.383, 2.944, 16.012], [1.632, 2.466, 12.979], [7.083, 4.068, 17.189], [2.896, 1.446, 13.994]]}, "structure_after_r2SCAN": {"cell_angstrom": [10.5, 10.5, 29.0], "elements": "O O O O O O Si Si Si O O O Si O Si Si Si Si O O O O O Si O O O Si O O Si O O O Si O O O Si O O Si O O O O O Si Si O Si O O O O O Si O O Si O Si O Si Si Si O O Si O O O O Hf Hf O Hf Hf O O Hf O O O Hf O O O O O O O Hf O Hf O O O O O Hf Hf O O O Hf Hf Hf O Hf O Hf O O O Hf O Hf O O O O O Hf O O O O O Hf O O Hf O Hf O O O Hf O O Hf Hf O O O O Ga O O Ga O Ga O Ga O O O La Ga La Ga O O", "tags": "11001100000011010001100001110101101101101100000100001011100001010101011112222112122221212122212121222122211211112112121221211112221211111111221211111111111111111111", "positions_angstrom": [[9.137, 7.005, 12.591], [1.475, 6.341, 16.513], [2.245, 6.961, 6.075], [9.739, 0.756, 5.288], [2.736, 4.084, 12.811], [7.598, 10.425, 9.791], [4.377, 3.445, 6.856], [8.325, 4.834, 6.636], [2.793, 5.748, 7.003], [3.972, 4.904, 6.224], [1.731, 2.239, 8.926], [9.006, 8.667, 5.616], [5.298, 8.5, 11.292], [0.678, 8.964, 17.06], [6.05, 4.673, 8.864], [8.54, 0.797, 10.83], [5.438, 9.182, 6.692], [8.047, 7.608, 6.413], [8.058, 1.578, 7.059], [2.966, 5.476, 10.651], [4.091, 7.83, 10.474], [2.16, 9.079, 7.825], [0.265, 2.458, 6.865], [9.608, 6.411, 8.647], [4.755, 3.789, 8.416], [7.061, 3.936, 9.882], [2.693, 6.752, 12.915], [0.911, 1.165, 9.983], [3.973, 8.956, 6.017], [8.739, 4.362, 11.932], [6.451, 1.424, 6.937], [7.677, 2.004, 11.5], [0.33, 3.77, 17.486], [10.213, 9.863, 7.495], [9.578, 5.706, 11.712], [0.635, 5.355, 12.003], [1.187, 9.284, 5.418], [5.491, 5.957, 9.625], [4.575, 8.121, 16.175], [9.506, 5.06, 7.749], [9.418, 6.163, 10.186], [0.406, 7.523, 16.305], [5.422, 9.258, 8.336], [1.712, 4.614, 7.475], [3.032, 2.526, 6.742], [6.487, 8.022, 6.286], [5.645, 2.652, 6.224], [3.949, 6.403, 9.77], [9.346, 2.083, 6.199], [3.34, 6.514, 8.316], [2.411, 8.58, 6.29], [6.914, 4.845, 7.483], [6.203, 4.192, 12.388], [8.411, 7.38, 8.022], [0.878, 10.0, 9.718], [9.8, 1.493, 10.051], [2.237, 5.46, 12.094], [0.404, 7.352, 8.419], [8.251, 6.157, 5.7], [1.647, 2.975, 7.497], [6.047, 0.08, 6.133], [3.253, 8.16, 13.444], [5.942, 1.275, 8.47], [7.361, 3.605, 11.45], [10.173, 9.781, 5.874], [6.044, 10.413, 9.338], [8.738, 3.546, 5.715], [5.186, 10.102, 10.752], [0.667, 8.96, 8.439], [4.428, 2.107, 11.789], [1.573, 1.428, 11.432], [3.392, 8.116, 15.04], [3.771, 8.687, 17.542], [2.054, 4.217, 21.865], [9.051, 4.211, 21.872], [0.302, 0.076, 21.574], [0.307, 6.8, 22.967], [9.116, 10.511, 17.934], [7.258, 0.192, 17.236], [7.305, 5.326, 21.587], [7.159, -0.051, 15.184], [7.305, 0.077, 21.581], [5.556, 5.657, 23.398], [0.286, 2.797, 21.383], [3.803, 1.548, 22.966], [5.061, 1.395, 16.314], [2.052, 0.408, 23.384], [7.655, 5.709, 18.616], [5.551, 2.845, 23.351], [2.565, 6.143, 19.051], [2.062, 8.1, 23.33], [3.821, 8.05, 21.378], [0.298, 1.549, 22.966], [8.785, 2.026, 18.278], [3.812, 6.803, 22.966], [2.019, 3.579, 19.557], [9.058, 8.098, 23.344], [4.601, 3.457, 14.782], [2.058, 5.661, 23.39], [2.046, 2.847, 23.333], [5.557, 9.462, 21.862], [7.202, 7.661, 19.332], [9.054, 0.402, 23.391], [3.807, 0.077, 21.572], [5.562, 8.099, 23.341], [7.274, 3.535, 19.005], [7.25, 6.163, 16.71], [5.557, 4.212, 21.874], [5.853, 0.306, 13.652], [5.428, 0.054, 18.02], [5.443, 6.794, 19.428], [4.033, 2.75, 19.254], [5.549, 0.402, 23.389], [8.727, 9.331, 19.486], [8.223, 5.496, 14.969], [7.301, 1.549, 22.974], [5.904, 1.855, 18.864], [9.053, 9.462, 21.864], [6.814, 8.054, 11.244], [9.06, 5.655, 23.395], [3.811, 2.798, 21.385], [7.241, 8.029, 17.424], [3.809, 5.324, 21.582], [4.217, 0.438, 12.702], [7.949, 8.71, 14.197], [5.459, 4.106, 19.739], [7.449, 2.014, 14.96], [9.045, 2.846, 23.349], [7.299, 2.795, 21.388], [2.055, 9.466, 21.858], [5.293, 6.683, 16.229], [0.304, 5.323, 21.581], [3.728, 7.642, 19.397], [2.265, 9.171, 19.737], [2.01, 10.19, 18.084], [0.462, 0.798, 18.686], [2.118, 0.829, 16.318], [0.285, 7.936, 14.697], [2.019, 4.839, 17.733], [5.643, 9.356, 19.624], [0.301, 8.048, 21.381], [7.31, 6.802, 22.973], [0.058, 2.749, 19.24], [7.311, 8.047, 21.383], [9.313, 0.278, 15.804], [3.41, 3.442, 17.284], [9.099, 3.977, 19.814], [6.042, 2.872, 15.767], [5.537, 9.392, 15.968], [3.571, 0.876, 18.642], [3.417, 2.075, 15.81], [4.763, 8.474, 12.824], [9.031, 7.131, 14.568], [8.999, 10.2, 11.949], [4.664, 3.458, 12.96], [2.518, 9.512, 12.984], [0.316, 2.365, 14.05], [9.39, 7.014, 16.552], [0.783, 10.41, 14.613], [8.138, 8.639, 12.347], [9.307, 3.15, 15.613], [1.715, 2.49, 12.912], [6.946, 3.952, 16.95], [2.943, 1.494, 13.964]]}, "run_times": ["melt and quench of 2 cells with the learned potential PET-MAD, 64 runs (164 atoms): 2,254 to 5,695 s each on 4 vCPUs (AMD EPYC, Intel Xeon).", "r²SCAN relaxation, 128 runs (164 atoms): 129 to 1,368 s each on 16 vCPUs (AMD EPYC, Intel Xeon).", "HSE06 single point, 4 runs (164 atoms): 398 to 776 s each on 16 vCPUs (AMD EPYC)."]}